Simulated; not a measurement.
{"formula": "Al4As2O9", "space_group": "Pbam", "property": "Seebeck coefficient against doping and temperature", "of": {"carriers": "holes"}, "method": {"name": "Boltzmann equation at a constant relaxation time, on r²SCAN's bands with spin–orbit coupling", "program": "The DFT code and BoltzTraP2 26.3.1", "known_error": "In our only tests with gaps over 1 eV in r²SCAN, on three oxides and TiCoSb, whose gaps reach 2.2 eV, it fell short of all 14 measured coefficients, typically by a third."}, "notes": ["BoltzTraP2 interpolated the bands from 199 k-points that symmetry leaves distinct, and misses further points near the edges by about 1 meV.", "Each mass is that of one parabolic band with as many holes and the same conductivity or Seebeck coefficient.", "The values without an axis are for grains of all orientations side by side.", "While one sign of carrier conducts, the coefficient depends on how the relaxation time changes with energy, and not on its length. The second set of values has scattering in proportion to the density of states, which in doped crystals missed measurements by more, nearly always falling short, and sometimes had the wrong sign.", "Doping only moves the Fermi level in the static crystal's bands, which is crude at 10²¹ per cm³. Phonon drag and polarons are left out, and whether the crystal can be so doped or so heated isn't calculated.", "The remaining notes are on the crystal's structure and ground state.", "The gap in r²SCAN is typically 20 to 30% too narrow, by our tests."], "caution": "Some of these results are doubtful; see the notes after them.", "values": {"net_doping_per_cm3": [1e+18, 1e+19, 1e+20, 1e+21], "seebeck_coefficient_microvolt_per_K": {"300 K": [739, 540, 343, 155], "600 K": [806, 607, 409, 212], "900 K": [829, 631, 432, 232]}, "seebeck_coefficient_with_scattering_by_density_of_states_microvolt_per_K": {"300 K": [711, 513, 317, 135], "600 K": [792, 594, 396, 203], "900 K": [827, 629, 431, 233]}, "seebeck_coefficient_by_axis_microvolt_per_K": {"a": {"300 K": [763, 564, 366, 173], "600 K": [819, 620, 422, 221], "900 K": [838, 640, 441, 240]}, "b": {"300 K": [738, 540, 343, 159], "600 K": [808, 610, 412, 215], "900 K": [830, 631, 433, 232]}, "c": {"300 K": [708, 510, 311, 105], "600 K": [758, 560, 362, 164], "900 K": [800, 601, 403, 208]}}, "conductivity_over_relaxation_time_1e18_per_ohm_m_s": {"300 K": [0.0067, 0.067, 0.67, 6.5], "600 K": [0.0064, 0.064, 0.64, 6.4], "900 K": [0.006, 0.06, 0.6, 5.9]}, "conductivity_over_relaxation_time_by_axis_1e18_per_ohm_m_s": {"a": {"300 K": [0.0042, 0.042, 0.42, 4.6], "600 K": [0.0047, 0.047, 0.47, 4.8], "900 K": [0.0046, 0.046, 0.46, 4.6]}, "b": {"300 K": [0.013, 0.13, 1.3, 12], "600 K": [0.013, 0.13, 1.3, 13], "900 K": [0.012, 0.12, 1.2, 12]}, "c": {"300 K": [0.0031, 0.031, 0.3, 2.6], "600 K": [0.0021, 0.021, 0.21, 1.8], "900 K": [0.0016, 0.016, 0.16, 1.5]}}, "fermi_level_below_the_valence_band_top_eV": {"300 K": [-0.16, -0.1, -0.04, 0.03], "600 K": [-0.37, -0.25, -0.13, 0.0], "900 K": [-0.6, -0.42, -0.24, -0.05]}, "conductivity_mass_in_electron_masses": {"300 K": [4.2, 4.2, 4.2, 4.3], "600 K": [4.4, 4.4, 4.4, 4.4], "900 K": [4.7, 4.7, 4.7, 4.7]}, "seebeck_mass_in_electron_masses": {"300 K": [6.7, 6.7, 6.7, 6.4], "600 K": [5.6, 5.6, 5.6, 5.3], "900 K": [4.5, 4.5, 4.5, 4.2]}, "highest_power_factor_over_relaxation_time_1e10_W_per_m_K2_s": {"300 K": 16, "600 K": 29, "900 K": 32}, "doping_at_that_power_factor_per_cm3": {"300 K": 1e+21, "600 K": 1e+21, "900 K": 1e+21}, "seebeck_coefficient_at_that_power_factor_microvolt_per_K": {"300 K": 155, "600 K": 212, "900 K": 232}, "gap_of_these_bands_eV": 4.34}, "structure": {"cell": {"a": 7.679, "b": 7.884, "c": 5.58}, "sites": [["Al", "4e", 0, 0, 0.2423], ["Al", "4g", 0.1519, 0.3413, 0], ["As", "4h", 0.1951, 0.6901, 0.5], ["O", "2c", 0, 0.5, 0], ["O", "4g", 0.1286, 0.9046, 0], ["O", "4h", 0.1385, 0.9143, 0.5], ["O", "8i", 0.1438, 0.2037, 0.2607]], "relaxed_in": "r²SCAN", "starting_structure": "a guess, made by putting other elements into another crystal's structure, and relaxing or resizing it with learned potentials"}, "ground_state": {"method": "r²SCAN", "program": "dft", "energy_above_hull_meV_per_atom": 0, "magnetic_order": "none"}, "notes_on_the_results": {"notes": ["The bands have a gap of 4.34 eV, against a gap of 4.34 eV without spin–orbit coupling.", "Within 0.3 eV of their top, the valence bands have maxima at a point near k = (0, 0.17, 0.03) (one valley), at the zone-boundary point k = (0.5, 0, 0) (one valley, 0.04 eV lower) and at the zone-boundary point k = (0, 0.5, 0.5) (one valley, 0.12 eV lower). Here k is in the reciprocal axes of the conventional cell. Valleys with a barrier of under 15 meV between them count as one.", "The highest power factor is sought among the dopings of 10¹⁷ to 10²¹ per cm³ that give the coefficient the carriers' own sign, and leave the Fermi level within 0.5 eV of the gap. At 300, 600 and 900 K it is still rising at one of those limits."]}, "run_times": {"this_property": ["r²SCAN+SOC single point with band energies, 3 runs (30 atoms, 24 k-points): from 20 s (bands at 30 k-points) to 86 s (bands at 170 k-points) on 16 vCPUs (AMD EPYC), summing to 2.3 min.", "BoltzTraP2, band interpolation and Boltzmann transport (30 atoms, 12 bands, 199 irreducible k-points): 4 s on 4 vCPUs (AMD EPYC).", "BoltzTraP2, band interpolation and search for valleys (30 atoms, 12 bands, 199 irreducible k-points): 3 s on 4 vCPUs (AMD EPYC).", "Together these used 38 vCPU-minutes."]}}